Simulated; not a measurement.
{"formula": "Rb4SnGeSe6", "space_group": "P1", "property": "Bader charges", "method": {"name": "r²SCAN+rVV10, with Bader's analysis of the density", "program": "our DFT code", "known_error": "In our tests on over 100 crystals, our DFT code's and VASP's mean charges of an element differed by 0.01 e in the median, and by about 0.3 e at most, in perchlorates, where our DFT code's match a calculation with all the electrons."}, "notes": ["Sites are numbered by element in the order of the structure's list, and are given only where an element's atoms differ by 0.05 e or more.", "A Bader charge is not an oxidation state: in a salt it's usually smaller, and in an alloy it also counts how the atoms share the space.", "Our own script averages the atoms' charges, and gives any maximum of the density on a bond between two like atoms of a non-metal or metalloid to those atoms.", "The values leave out spin–orbit coupling.", "The remaining notes are on the crystal's structure and ground state.", "The gap in r²SCAN+rVV10 is typically 20 to 30% too narrow, by our tests."], "values": {"mean_charges_e": {"Rb": 0.82, "Sn": 1.25, "Ge": 1.03, "Se": -0.92}, "charges_of_unlike_sites_e": {"Se1": -0.95, "Se2": -0.84, "Se3": -0.94, "Se4": -0.99, "Se5": -0.83, "Se6": -1.01}, "mean_basin_volumes_Å3": {"Rb": 29.7, "Sn": 21.6, "Ge": 16.1, "Se": 43.0}}, "structure": {"cell": {"a": 7.112, "b": 7.728, "c": 8.898, "alpha": 73.6, "beta": 70.81, "gamma": 65.87}, "sites": [["Rb", "1a", 0, 0, 0], ["Rb", "1a", 0.1789, 0.3972, 0.2557], ["Rb", "1a", 0.4342, 0.745, 0.4446], ["Rb", "1a", 0.7364, 0.6592, 0.8147], ["Sn", "1a", 0.7192, 0.1441, 0.4416], ["Ge", "1a", 0.4486, 0.2613, 0.819], ["Se", "1a", 0.25, 0.5758, 0.8504], ["Se", "1a", 0.3448, 0.1653, 0.6249], ["Se", "1a", 0.4667, 0.0232, 0.0443], ["Se", "1a", 0.7047, 0.398, 0.1997], ["Se", "1a", 0.803, 0.2496, 0.6587], ["Se", "1a", 0.9297, 0.8066, 0.4078]], "relaxed_in": "r²SCAN+rVV10", "starting_structure": "a calculated one from the Open Quantum Materials Database"}, "ground_state": {"method": "r²SCAN+rVV10", "program": "our DFT code", "energy_above_hull_meV_per_atom": 2, "magnetic_order": "none"}, "run_times": {"this_property": ["Our DFT code, r²SCAN+rVV10 single point with Bader charges (12 atoms, 120 k-points): 19 s on 16 vCPUs (AMD EPYC)."]}}